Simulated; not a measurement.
{"formula": "Y3Al5O12", "space_group": "Ia-3d", "property": "a dopant's or impurity's charge states, levels and formation energy", "of": {"defect": "Si on O's site"}, "series": ["Guests on O's site in Y3Al5O12 (Ia-3d)", "Si on O's site in different crystals"], "results": {"r²SCAN": {"method": {"name": "r²SCAN supercell at one k-point, searched from several starting structures in PBEsol, corrected for its size, and set against HSE06's band edges, with the energies of the states that are stable or nearly so from a larger supercell of 160 atoms", "program": "VASP 6.6.1 for the supercells and the alignment of the band edges, and our DFT code for the host's permittivities, gap in HSE06 and competing phases, with our own scripts for the search, the relaxations and the size correction", "known_error": "As it's run here, against 16 measured levels of s and p elements on a site (12 in Si or Ge), this method was 0.09 eV off on average, or 7% of the gap (34% at worst), where guessing mid-gap is 31% off. That passed our mark. It gave no value for 2 more. The tests of the method as it's run here weren't blind: the calculation, and our rules for which values count, were refined after results on those cases had been seen, though nothing was fitted to them. Formation energies were checked only for 8 interstitial 3d metals in Si, and were 0.43 eV (16%) from measured ones on average, and mostly too low.", "formation_energies": "They are VASP's, all lowered by 0.25 eV, which is our DFT code's difference from it on single points at a charge of +4, each with its own elements. That is because VASP's PAW files here are lighter. At a charge of +6 the shifted energy still lies about 0.11 eV above our DFT code's."}, "values": {"host_band_gap_in_HSE06_eV": 6.25, "stable_charges": [6, 4, 2, 0, -1, -2], "further_charges_may_be_stable": true, "transition_levels": [{"charges": "+6/+4", "above_valence_band_eV": 2.17, "below_conduction_band_eV": 4.08}, {"charges": "+4/+2", "above_valence_band_eV": 3.81, "below_conduction_band_eV": 2.45}, {"charges": "+2/0", "above_valence_band_eV": 4.47, "below_conduction_band_eV": 1.79}, {"charges": "0/-1", "above_valence_band_eV": 5.22, "below_conduction_band_eV": 1.03}, {"charges": "-1/-2", "above_valence_band_eV": 5.42, "below_conduction_band_eV": 0.83}], "formation_energy_with_fermi_level_at_valence_band_top_eV": {"+6": -14.51, "+5": -11.53, "+4": -10.16, "+3": -6.3, "+2": -2.55, "+1": 1.96, "0": 6.38, "-1": 11.6, "-2": 17.02}, "formation_energy_with_fermi_level_in_mid_gap_eV": 2.34, "growth_for_these_energies": {"favours_the_defect": "most", "chemical_potentials_from_elements_at_0_K_eV": {"Si": -0.02, "O": -5.45}, "in_equilibrium_with": ["solid YAlSi from the Materials Project", "solid Y₃Si₅ from our own calculations", "solid Al₂O₃ from the Materials Project"]}, "unpaired_electrons": {"+6": 0, "+4": 0, "+2": 0, "0": 0, "-1": 1, "-2": 0}, "capture_of_a_carrier": {"charge_before": 2, "captures": "hole", "zero_phonon_line_eV": 3.75, "relaxation_energy_eV": 1.74, "mean_phonon_energy_meV": null, "huang_rhys_factor": null, "classical_barrier_to_nonradiative_capture_eV": null, "emission_peak_if_radiative_eV": 2.01, "emission_width_at_300_K_eV": null}}, "bader_charges": {"method": "Bader's partition of r²SCAN's density in our DFT code, on VASP's structures and spins, in units of e. They are usually much smaller than formal charges.", "by_the_cell's_charge": {"+6": {"guest": 3.31, "nearest_neighbours": [{"element": "O", "count": 5, "mean_charge": -1.66}]}, "+4": {"guest": 1.77, "nearest_neighbours": [{"element": "O", "count": 3, "mean_charge": -1.7}]}, "+2": {"guest": 0.31, "nearest_neighbours": [{"element": "O", "count": 2}]}, "0": {"guest": -1.07, "nearest_neighbours": [{"element": "Al", "count": 1, "mean_charge": 2.47, "in_the_perfect_crystal": 2.57}, {"element": "O", "count": 1, "mean_charge": -1.7}]}, "−1": {"guest": -1.8, "nearest_neighbours": [{"element": "Y", "count": 2, "mean_charge": 2.1, "in_the_perfect_crystal": 2.25}, {"element": "Al", "count": 2, "mean_charge": 2.5, "in_the_perfect_crystal": 2.59}, {"element": "O", "count": 1}]}, "−2": {"guest": -2.35, "nearest_neighbours": [{"element": "Y", "count": 2, "mean_charge": 2.05, "in_the_perfect_crystal": 2.25}, {"element": "Al", "count": 3, "mean_charge": 2.5, "in_the_perfect_crystal": 2.58}]}}}, "second_code": {"method": "Our DFT code repeated the stable states in r²SCAN as single points on VASP's structures and spins, with its own PAW files and its own energies of the elements. It then searched each for a lower electronic state, with the spin free and the atoms held. The structures, the band edges, any change in a larger supercell and any hydrogen-like estimate are taken from the first calculation, so those aren't checked.", "levels_above_valence_band": {"(+6/+4)": {"VASP_eV": 2.17, "dft_eV": 2.23, "difference_as_percent_of_the_gap": 0.9}, "(+4/+2)": {"VASP_eV": 3.81, "dft_eV": 3.83, "difference_as_percent_of_the_gap": 0.4}, "(+2/0)": {"VASP_eV": 4.47, "dft_eV": 4.49, "difference_as_percent_of_the_gap": 0.4}, "(0/−1)": {"VASP_eV": 5.22, "dft_eV": 5.22, "difference_as_percent_of_the_gap": 0.0}, "(−1/−2)": {"VASP_eV": 5.42, "dft_eV": 5.41, "difference_as_percent_of_the_gap": -0.3}}, "formation_energy_from_the_elements_in_mid_gap": {"VASP_eV": 8.02, "dft_eV": 7.77, "difference_as_percent": -3.1}, "search_by_charge": {"+6": "It found no state more than 0.05 eV lower.", "+4": "It found no state more than 0.05 eV lower.", "+2": "It found no state more than 0.05 eV lower.", "0": "It found no state more than 0.05 eV lower.", "−1": "It found no state more than 0.05 eV lower.", "−2": "It found no state more than 0.05 eV lower."}}, "g0w0": {"method": "Our DFT code ran G₀W₀ from r²SCAN, without spin–orbit coupling, on the host's own cell, with a k-mesh of 2×2×2, and on the defect's closed shells, with the supercell's 80 sites and one k-point. A closed shell's quasiparticle gives the level with the atoms held, and our own code corrects that for the cell's size, taking its charge as a point. VASP's energy of the relaxation that follows is added where an electron leaves, and subtracted where one arrives. A level that takes several electrons at once is the mean of its steps. These levels weren't converged in the cell's size or checked against measurements, and a d or f level can depend strongly on the functional from which G₀W₀ starts.", "host's_gap_eV": 7.38, "levels": {"(+6/+4)": {"r²SCAN's_level_as_percent_of_HSE06's_gap": 35, "G₀W₀'s_level_above_its_valence_band_eV": 2.57, "as_percent_of_its_gap": 35, "steps": [{"from_charge": 6, "to_charge": 5, "G₀W₀'s_level_with_the_atoms_held_eV": 5.25, "change_in_a_larger_supercell_eV": 0.22}, {"from_charge": 4, "to_charge": 5, "G₀W₀'s_level_with_the_atoms_held_eV": -0.27, "change_in_a_larger_supercell_eV": -0.09}]}, "(+4/+2)": {"r²SCAN's_level_as_percent_of_HSE06's_gap": 61, "G₀W₀'s_level_above_its_valence_band_eV": 4.35, "as_percent_of_its_gap": 59, "steps": [{"from_charge": 4, "to_charge": 3, "G₀W₀'s_level_with_the_atoms_held_eV": 6.13, "change_in_a_larger_supercell_eV": -0.17}, {"from_charge": 2, "to_charge": 3, "G₀W₀'s_level_with_the_atoms_held_eV": 2.23, "r²SCAN's_relaxation_energy_eV": 1.74, "change_in_a_larger_supercell_eV": 0.15}]}, "(+2/0)": {"r²SCAN's_level_as_percent_of_HSE06's_gap": 71, "G₀W₀'s_level_above_its_valence_band_eV": 5.07, "as_percent_of_its_gap": 69, "steps": [{"from_charge": 2, "to_charge": 1, "G₀W₀'s_level_with_the_atoms_held_eV": 6.66, "r²SCAN's_relaxation_energy_eV": 1.4, "change_in_a_larger_supercell_eV": -0.02}, {"from_charge": 0, "to_charge": 1, "G₀W₀'s_level_with_the_atoms_held_eV": 3.89, "r²SCAN's_relaxation_energy_eV": 1.05, "change_in_a_larger_supercell_eV": -0.03}]}, "(0/−1)": {"r²SCAN's_level_as_percent_of_HSE06's_gap": 83, "G₀W₀'s_level_above_its_valence_band_eV": 5.94, "as_percent_of_its_gap": 81, "steps": [{"from_charge": 0, "to_charge": -1, "G₀W₀'s_level_with_the_atoms_held_eV": 7.28, "r²SCAN's_relaxation_energy_eV": 1.28, "change_in_a_larger_supercell_eV": -0.06}]}, "(−1/−2)": {"r²SCAN's_level_as_percent_of_HSE06's_gap": 87, "G₀W₀'s_level_above_its_valence_band_eV": 6.0, "as_percent_of_its_gap": 81, "steps": [{"from_charge": -2, "to_charge": -1, "G₀W₀'s_level_with_the_atoms_held_eV": 5.07, "r²SCAN's_relaxation_energy_eV": 0.99, "change_in_a_larger_supercell_eV": -0.06}]}}}}, "HSE06": {"method": {"name": "HSE06 supercell at one k-point, with the atoms relaxed from where r²SCAN left them after a search in PBEsol, and also from where the other hybrid did, and corrected for its size, with r²SCAN's changes of energy in a larger supercell of 160 atoms", "program": "Our DFT code, after the semilocal runs in VASP 6.6.1, with our own scripts for the search, the relaxations and the size correction", "known_error": "As it's run here, against 18 measured levels of s and p elements on a site (13 in Si or Ge), this method was 0.08 eV off on average, or 9% of the gap (36% at worst), and mostly too high, where guessing mid-gap is 32% off. That passed our mark. The tests of the method as it's run here weren't blind: the calculation, and our rules for which values count, were refined after results on those cases had been seen, though nothing was fitted to them."}, "values": {"host_band_gap_eV": 6.28, "stable_charges": [6, 4, 2, 0, -2], "further_charges_may_be_stable": true, "transition_levels": [{"charges": "+6/+4", "above_valence_band_eV": 2.3, "below_conduction_band_eV": 3.98}, {"charges": "+4/+2", "above_valence_band_eV": 3.8, "below_conduction_band_eV": 2.48}, {"charges": "+2/0", "above_valence_band_eV": 4.5, "below_conduction_band_eV": 1.79}, {"charges": "0/-2", "above_valence_band_eV": 5.24, "below_conduction_band_eV": 1.04}]}}, "DD-RSH-CAM": {"method": {"name": "DD-RSH-CAM supercell at one k-point, with the atoms relaxed from where r²SCAN left them after a search in PBEsol, and also from where the other hybrid did, and corrected for its size, with r²SCAN's changes of energy in a larger supercell of 160 atoms", "program": "Our DFT code, after the semilocal runs in VASP 6.6.1, with our own scripts for the search, the relaxations and the size correction", "known_error": "As it's run here, against 16 measured levels of s and p elements on a site (13 in Si or Ge), this method was 0.10 eV off on average, or 10% of the gap (42% at worst), and mostly too high, where guessing mid-gap is 31% off. That passed our mark. It gave no value for 2 more. The tests of the method as it's run here weren't blind: the calculation, and our rules for which values count, were refined after results on those cases had been seen, though nothing was fitted to them."}, "values": {"host_band_gap_eV": 8.08, "stable_charges": [6, 4, 2, 0, -2], "further_charges_may_be_stable": true, "transition_levels": [{"charges": "+6/+4", "above_valence_band_eV": 3.48, "below_conduction_band_eV": 4.59}, {"charges": "+4/+2", "above_valence_band_eV": 5.13, "below_conduction_band_eV": 2.95}, {"charges": "+2/0", "above_valence_band_eV": 5.84, "below_conduction_band_eV": 2.24}, {"charges": "0/-2", "above_valence_band_eV": 6.38, "below_conduction_band_eV": 1.7}]}}}, "formation_energy_from_the_elements_in_mid_gap": {"about": "The guest comes from its element at 0 K, and any atom that it replaces returns to its own, so no compound limits their chemical potentials. The Fermi level is in the middle of HSE06's gap, and each method has its own lowest charge there. The elements have r²SCAN's structures and magnetic orders in each method, but for weak moments and moves worth under 0.05 eV, and any change that r²SCAN found in a larger supercell is added in each. Unless it's noted otherwise, the r²SCAN and rev-vdW-DF2 values are VASP's, shifted by our DFT code's difference from it on single points in r²SCAN. The HSE06 value comes from the same code and supercells as its levels, with no dispersion forces. The rev-vdW-DF2 value comes from single points in VASP on r²SCAN's structures and spins, at each charge within 0.5 eV of the lowest in r²SCAN. HSE06's and rev-vdW-DF2's formation energies haven't been checked against measurements. The shift of VASP's values is 0.25 eV downwards.", "r²SCAN": {"program": "VASP, shifted towards our DFT code", "charge": 4, "energy_eV": 7.77}, "HSE06": {"program": "our DFT code", "charge": 4, "energy_eV": 7.49, "by_charge_with_fermi_level_at_valence_band_top_eV": {"+6": -9.69, "+4": -5.08, "+2": 2.52, "0": 11.52, "−2": 22.01}}, "rev-vdW-DF2": {"program": "VASP, shifted towards our DFT code", "charge": 4, "energy_eV": 7.91}, "agreement": {"on_the_sign": "they agree", "spread_eV": 0.42, "spread_as_percent_of_the_mean_size": 5}}, "explaining_quantities": {"about": "These are for the first supercell, and the charges that came out stable, except those whose energy is only an estimate. Each functional relaxes from the last one's structure, and stops once it's predicted to gain under 8 meV more (16 in r²SCAN, after its first step), so distances may be a few hundredths of an Å off its own minimum, or still the last one's. One k-point can split bonds that should be equal, by as much as 6% for a soft centre in a narrow gap, and so a splitting of that size doesn't show a real distortion. A guest's move off its site may be false too. Orbitals are Kohn–Sham ones at the supercell's one k-point, which misses the band edges, and count from that functional's own valence-band top with no correction for the cell's charge, so they aren't transition levels. The nearest atoms needn't all be bonded.", "host_band_edges_on_r²SCAN's_structure_with_the_mean_potentials_aligned": {"r²SCAN": {"valence_band_top_eV": 0.0, "conduction_band_bottom_eV": 5.12}, "HSE06": {"valence_band_top_eV": -0.83, "conduction_band_bottom_eV": 5.42}}, "host_static_permittivity_in_r²SCAN_principal_values": [11.2, 11.2, 11.2], "r²SCAN": {"moments_and_shares": "within VASP's atomic spheres", "nearest_atoms_of_the_replaced_atom_Å": {"Al": [1.77, 1.92]}, "by_charge": {"+6": {"nearest_atoms_Å": {"O": [1.71, 1.8, 1.83]}, "guest_off_its_site_Å": 2.4, "largest_move_of_a_host_atom_Å": 1.25, "the_cell's_moment_μB": 0, "highest_filled_orbital": {"eV": -0.13, "percent_on_the_guest": 0}, "lowest_empty_orbital": {"eV": 5.06, "percent_on_the_guest": 5}}, "+4": {"nearest_atoms_Å": {"O": [1.79]}, "guest_off_its_site_Å": 1.58, "largest_move_of_a_host_atom_Å": 1.16, "the_cell's_moment_μB": 0, "highest_filled_orbital": {"eV": 0.77, "percent_on_the_guest": 32}, "lowest_empty_orbital": {"eV": 5.18, "percent_on_the_guest": 10}}, "+2": {"nearest_atoms_Å": {"O": [1.71, 1.75]}, "guest_off_its_site_Å": 1.33, "largest_move_of_a_host_atom_Å": 1.35, "the_cell's_moment_μB": 0, "highest_filled_orbital": {"eV": 2.57, "percent_on_the_guest": 33}, "lowest_empty_orbital": {"eV": 5.14, "percent_on_the_guest": 3}}, "0": {"nearest_atoms_Å": {"Al": [2.22]}, "guest_off_its_site_Å": 0.7, "largest_move_of_a_host_atom_Å": 0.45, "the_cell's_moment_μB": 0, "highest_filled_orbital": {"eV": 3.35, "percent_on_the_guest": 34}, "lowest_empty_orbital": {"eV": 5.13, "percent_on_the_guest": 14}}, "-1": {"nearest_atoms_Å": {"Al": [2.17, 2.27], "O": [2.53], "Y": [2.63]}, "guest_off_its_site_Å": 0.51, "largest_move_of_a_host_atom_Å": 0.47, "the_cell's_moment_μB": 1, "moment_on_the_guest_μB": 0.23, "highest_filled_orbital": {"eV": 3.56, "percent_on_the_guest": 33}, "lowest_empty_orbital": {"eV": 4.74, "percent_on_the_guest": 28}}, "-2": {"nearest_atoms_Å": {"Al": [2.16, 2.24, 2.61], "Y": [2.59]}, "guest_off_its_site_Å": 0.55, "largest_move_of_a_host_atom_Å": 0.42, "the_cell's_moment_μB": 0, "highest_filled_orbital": {"eV": 3.78, "percent_on_the_guest": 31}, "lowest_empty_orbital": {"eV": 5.41, "percent_on_the_guest": 1}}}}, "HSE06": {"moments_and_shares": "Hirshfeld's and Voronoi's, in our DFT code", "nearest_atoms_of_the_replaced_atom_Å": {"Al": [1.77, 1.93]}, "by_charge": {"+6": {"nearest_atoms_Å": {"O": [1.66, 1.7, 1.8, 1.83]}, "guest_off_its_site_Å": 2.4, "largest_move_of_a_host_atom_Å": 1.25, "the_cell's_moment_μB": 0, "highest_filled_orbital": {"eV": -0.14, "percent_on_the_guest": 0}, "lowest_empty_orbital": {"eV": 6.23, "percent_on_the_guest": 7}}, "+4": {"nearest_atoms_Å": {"O": [1.77]}, "guest_off_its_site_Å": 1.59, "largest_move_of_a_host_atom_Å": 1.15, "the_cell's_moment_μB": 0, "highest_filled_orbital": {"eV": 1.11, "percent_on_the_guest": 45}, "lowest_empty_orbital": {"eV": 6.32, "percent_on_the_guest": 22}}, "+2": {"nearest_atoms_Å": {"O": [1.7, 1.75]}, "guest_off_its_site_Å": 1.35, "largest_move_of_a_host_atom_Å": 1.35, "the_cell's_moment_μB": 0, "highest_filled_orbital": {"eV": 2.94, "percent_on_the_guest": 36}, "lowest_empty_orbital": {"eV": 6.29, "percent_on_the_guest": 13}}, "0": {"nearest_atoms_Å": {"Al": [2.22]}, "guest_off_its_site_Å": 0.71, "largest_move_of_a_host_atom_Å": 0.46, "the_cell's_moment_μB": 0, "highest_filled_orbital": {"eV": 3.82, "percent_on_the_guest": 45}, "lowest_empty_orbital": {"eV": 6.29, "percent_on_the_guest": 27}}, "-2": {"nearest_atoms_Å": {"Al": [2.19, 2.24, 2.6], "Y": [2.64]}, "guest_off_its_site_Å": 0.66, "largest_move_of_a_host_atom_Å": 0.65, "the_cell's_moment_μB": 0, "highest_filled_orbital": {"eV": 4.08, "percent_on_the_guest": 44}, "lowest_empty_orbital": {"eV": 6.52, "percent_on_the_guest": 4}}}}, "DD-RSH-CAM": {"moments_and_shares": "Hirshfeld's and Voronoi's, in our DFT code", "nearest_atoms_of_the_replaced_atom_Å": {"Al": [1.76, 1.92]}, "by_charge": {"+6": {"nearest_atoms_Å": {"O": [1.66, 1.79, 1.81]}, "guest_off_its_site_Å": 2.41, "largest_move_of_a_host_atom_Å": 1.23, "the_cell's_moment_μB": 0, "highest_filled_orbital": {"eV": -0.15, "percent_on_the_guest": 0}, "lowest_empty_orbital": {"eV": 7.99, "percent_on_the_guest": 6}}, "+4": {"nearest_atoms_Å": {"O": [1.7, 1.74]}, "guest_off_its_site_Å": 1.62, "largest_move_of_a_host_atom_Å": 1.15, "the_cell's_moment_μB": 0, "highest_filled_orbital": {"eV": 1.7, "percent_on_the_guest": 49}, "lowest_empty_orbital": {"eV": 8.2, "percent_on_the_guest": 17}}, "+2": {"largest_move_of_a_host_atom_Å": 1.32, "the_cell's_moment_μB": 0, "highest_filled_orbital": {"eV": 3.59, "percent_on_the_guest": 37}, "lowest_empty_orbital": {"eV": 8.08, "percent_on_the_guest": 13}}, "0": {"nearest_atoms_Å": {"O": [1.84], "Al": [2.23]}, "guest_off_its_site_Å": 0.73, "largest_move_of_a_host_atom_Å": 0.47, "the_cell's_moment_μB": 0, "highest_filled_orbital": {"eV": 4.52, "percent_on_the_guest": 46}, "lowest_empty_orbital": {"eV": 8.17, "percent_on_the_guest": 25}}, "-2": {"nearest_atoms_Å": {"Al": [2.2, 2.24, 2.63], "Y": [2.64]}, "guest_off_its_site_Å": 0.66, "largest_move_of_a_host_atom_Å": 0.68, "the_cell's_moment_μB": 0, "highest_filled_orbital": {"eV": 4.64, "percent_on_the_guest": 45}, "lowest_empty_orbital": {"eV": 8.29, "percent_on_the_guest": 4}}}}}, "structure": {"host": {"relaxed_in": "r²SCAN", "relaxed_by": "our DFT code", "cell": {"a": 12.01}, "sites": [["Y", "24c", 0.125, 0, 0.25], ["Al", "16a", 0, 0, 0], ["Al", "24d", 0.375, 0, 0.25], ["O", "96h", 0.0307, 0.0504, 0.649]], "starting_structure": "a measured one from the Crystallography Open Database"}, "defect_in_r²SCAN": {"supercell_vectors_Å": [[6.005, 6.005, -6.005], [6.005, 6.005, 6.005], [6.005, -6.005, -6.005]], "the_16_nearest_atoms_from_the_guest_by_charge_Å": {"+6": [["O", -0.4, 0.33, 1.56], ["O", 1.59, -0.47, -0.19], ["O", -1.49, 0.34, -0.77], ["O", -0.44, -1.75, 0.11], ["O", 0.31, 1.76, -0.42], ["Al", -1.36, 1.9, 0.43], ["Al", 1.18, -2.32, -0.12], ["Al", -0.96, -1.53, 2.15], ["Al", 2.25, 1.6, -0.97], ["Y", -2.42, -1.75, -1.03], ["Y", -0.84, 1.68, -2.56], ["O", -2.63, -1.2, 1.4], ["O", 1.48, 1.06, -2.65], ["O", 0.93, -1.78, 2.57], ["Y", 2.39, 0.0, 2.22], ["O", 2.78, 1.8, 0.83]], "+4": [["O", 1.05, -0.62, 1.16], ["O", 1.01, 0.85, -1.11], ["O", -0.19, 1.61, 0.77], ["Al", 1.78, 1.76, 0.55], ["Al", 0.37, -2.34, 1.21], ["Y", -1.8, 1.78, -1.07], ["Al", -1.53, 1.41, 2.01], ["O", -2.73, 0.9, 0.84], ["Al", 1.57, -0.07, -2.56], ["O", 1.27, -2.79, -0.2], ["O", -1.24, -2.21, 1.75], ["O", -0.88, 0.24, 3.13], ["O", 0.28, -1.12, -3.09], ["Y", -2.97, -1.51, 0.5], ["Al", -1.52, -1.52, -2.7], ["O", 3.33, 0.92, 0.17]], "+2": [["O", 0.58, -1.54, -0.45], ["O", -1.75, -0.1, -0.11], ["Al", 0.43, 1.22, -1.87], ["Al", 1.45, 0.25, 2.12], ["Y", -1.59, 0.29, 2.28], ["Al", -0.02, -2.81, 0.65], ["O", -0.23, -0.13, -2.89], ["O", 2.15, 0.74, -1.86], ["O", -0.73, 2.49, -1.4], ["O", -1.22, -2.12, 1.74], ["O", 2.61, -0.87, 1.42], ["Al", -2.99, -1.2, -0.84], ["O", 0.35, -0.31, 3.36], ["Y", 3.14, -1.16, -1.0], ["Y", -0.06, 3.55, 0.56], ["Y", 0.0, -2.65, -2.43]], "0": [["O", 1.34, 1.23, -0.43], ["Al", 0.8, -1.23, 1.66], ["Al", -0.94, -1.06, -1.89], ["Y", -1.22, 2.23, -0.25], ["Y", -2.28, -0.97, 1.26], ["Al", 2.13, 0.35, -1.8], ["O", 0.95, -0.72, -2.56], ["O", -1.64, 0.81, -2.21], ["O", 1.94, 0.08, 2.12], ["O", 0.31, 2.57, 1.63], ["O", 1.85, -2.37, 0.81], ["Al", 2.09, 1.89, 1.36], ["O", -2.23, 1.41, 1.72], ["O", -0.3, -2.87, -1.41], ["O", -2.66, -1.43, -1.13], ["O", -0.53, -1.82, 2.62]], "-1": [["Al", 0.88, -0.99, 1.72], ["Al", -0.93, -0.82, -1.9], ["O", 1.67, 1.85, -0.45], ["Y", -1.03, 2.41, -0.2], ["Y", -2.24, -0.77, 1.35], ["Al", 2.12, 0.64, -1.68], ["O", 1.06, -0.46, -2.61], ["O", -1.55, 1.02, -2.2], ["O", 2.0, 0.34, 2.15], ["O", -0.24, -2.65, -1.39], ["O", 1.94, -2.14, 0.9], ["O", -2.63, -1.2, -1.14], ["O", -0.45, -1.57, 2.7], ["O", -2.1, 1.62, 1.75], ["O", 0.39, 2.81, 1.68], ["Al", 2.19, 2.18, 1.35]], "-2": [["Al", 0.83, -1.02, 1.71], ["Al", -0.98, -0.92, -1.79], ["Y", -1.05, 2.36, -0.15], ["Al", 2.03, 0.59, -1.53], ["Y", -2.2, -0.83, 1.35], ["O", 1.95, 1.94, -0.38], ["O", 1.08, -0.56, -2.58], ["O", -1.62, 0.96, -2.16], ["O", 1.99, 0.27, 2.22], ["O", -0.25, -2.74, -1.34], ["O", 1.93, -2.19, 0.95], ["O", -2.69, -1.28, -1.08], ["O", -2.11, 1.57, 1.8], ["O", -0.45, -1.62, 2.75], ["O", 0.39, 2.77, 1.74], ["Al", 2.21, 2.15, 1.4]]}}}, "notes": {"on all the methods": ["Charges from +6 to −2 were calculated, in a supercell of 80 atoms whose images lie 10.4 Å apart. There, at one mean-value k-point, away from Γ, VASP relaxed 185 defect structures with PBEsol, and then, with r²SCAN, the best at each charge that the defect held. A relaxation stops, often at its first step in the second functional, once it is predicted to gain under 4 meV more in the first or 8 meV in the second (16 after its first step), and that gain is counted. One that runs out of steps may have up to 50 meV left. The size correction (after Kumagai and Oba) uses a static permittivity of 11.2. Of the structures in PBEsol, 84 began from random distortions, at charges of +6, +5, +4, +3, +2, +1, 0, −1 and −2. Where PBEsol left other forms near the best there, the lowest few were relaxed in r²SCAN too. Last, 14 in PBEsol began from the best structure of a nearby charge. That stage, with its finds carried to nearby charges, lowered the first supercell's own state by 0.53 eV at +6, 0.20 eV at +4 and 0.05 eV at +3.", "Only the nearest neighbours are listed, so longer bonds may be left out.", "Every value leaves out spin–orbit coupling, which in r²SCAN hardly changes the host's gap.", "The host was relaxed with its symmetry kept. On a coarser k-mesh that both codes took, VASP's gap with the supercell's PAW files differs from our DFT code's in HSE06 by +0.012 eV (+0.2%).", "DD-RSH-CAM's share of exact exchange comes from the electronic permittivity in r²SCAN, and wasn't made self-consistent. Fitted to the screening in the random-phase approximation on r²SCAN's bands, its inverse range is 1.45 Å⁻¹.", "The search can still miss a lower structure. In 91 settled defects of a random sample, twelve further random starting structures at each charge that they held lowered the least energy at some Fermi level by over 0.1 eV in 11, in r²SCAN's first supercell. The median of those falls was 0.4 eV (17% of the gap), and the largest 1.9 eV. Counting unstable charges too, 27 of 424 states fell by over 0.1 eV. This record's values include no such further random structures.", "At a charge of +4 and +3, the stage with random starts replaced the search's earlier state, for a gain of under 0.5 eV. That earlier state didn't go on to any larger supercell or hybrid, where it could be the lower. ", "To scale any error here, 0.1 eV is 1.6% of this crystal's gap in HSE06. The tests and other runs of ours that the methods' notes cite mostly used earlier builds of the programs."], "on r²SCAN": ["Aligned by the mean electrostatic potential, HSE06's valence-band top lies 0.83 eV below r²SCAN's, and its conduction-band bottom 0.31 eV above r²SCAN's, whose gap is 5.12 eV with the supercell's settings. Unless it is said below, a deep level stays put while those edges move, so its depth changes by that edge's shift.", "With r²SCAN, VASP also relaxed the states that are stable or nearly so in a larger supercell, of 160 atoms whose images lie 12.0 Å apart, and corrected them likewise. That changed their energies by −0.17 eV at +6, +0.05 eV at +5, −0.04 eV at +4, −0.21 eV at +3, −0.06 eV at +2, −0.08 eV at +1, −0.11 eV at 0, −0.17 eV at −1 and −0.23 eV at −2. The results include those changes, while the structures and the relaxation that follows a capture are the first cell's. Any other charge takes the change of the nearest one that was repeated. Counting from the valence-band top, the first cell alone gave (+6/+4) at 2.11 eV; (+4/+2) at 3.82 eV; (+2/0) at 4.49 eV; (0/−1) at 5.28 eV; (−1/−2) at 5.49 eV.", "The level (+6/+4) takes more than one electron at once (negative U), and there the charge +5 lies 0.80 eV higher. The level (+4/+2) takes more than one electron at once, but there the charge +3 lies 0.06 eV higher, so near that a negative U isn't shown. The level (+2/0) takes more than one electron at once, but there the charge +1 lies 0.05 eV higher, so near that a negative U isn't shown.", "At a charge of −2, it has 3 Al at 2.16 to 2.61 Å and 2 Y at 2.59 to 2.72 Å, where O had 2 Al at 1.77 to 1.92 Å and 2 Y at 2.31 to 2.44 Å, and lies 0.6 Å off the site. At a charge of −1, with one unpaired electron and 69% of the atoms' spin on one Si, one Y and one O, it has 2 Al at 2.17 to 2.27 Å, 1 O at 2.53 Å and 2 Y at 2.63 to 2.72 Å, where O had 2 Al at 1.77 to 1.92 Å and 2 Y at 2.31 to 2.44 Å, and lies 0.5 Å off the site. At a charge of +2, it has 2 O at 1.71 to 1.75 Å, where O had 2 Al at 1.77 to 1.92 Å and 2 Y at 2.31 to 2.44 Å (of which 2 Y are now 2.79 to 3.60 Å away and 2 Al are now 2.27 to 2.58 Å away), and lies 1.3 Å off the site, and one Al atom has moved 1.3 Å off its site.", "At a charge of +2 the defect can capture a hole from the valence-band top, which frees 3.75 eV. The atoms then rearrange, by 17.0 amu^½ Å in mass-weighted distance, and give 1.74 eV to phonons, so the emission peaks at 2.01 eV. Of that relaxation, 0.52 eV is the correction for the cell's size, mostly for the ions' polarisation beyond it. The motion and its forces are only those within the cell. An atom moves by 1.5 Å or more, even to the nearest copy of the final structure. Any error in HSE06's gap passes into these energies. So this capture's relaxation probably includes a step from one well to another, which one pair of parabolas doesn't describe, and no phonon energy, Huang–Rhys factor, barrier or width is given. This capture is at the level (+3/+2), 3.75 eV above the valence-band top and 2.50 eV below the conduction-band bottom. That isn't among the levels above, since the state at a charge of +3 misses being stable by 0.06 eV where it comes nearest. The hole is taken from its band's edge, though by this method it first traps itself in this crystal, by 0.66 eV, which would lower the zero-phonon line by as much. In our tests of an earlier version of this method in GaN, emission peaks were 0.15 to 0.9 eV too low, or 4 to 26% of its gap.", "At a charge of +6 the correction for the cell's size is 6.5 eV. It takes the charge as a point, and hasn't been tested here at so high a charge, so what rests on that state is less sure than usual.", "O₂ is taken as no richer than at 1000 K and 1 bar, and all else is at 0 K. With the Fermi level less than 2.54 eV above the valence-band top its energy is below zero, so it would form until it had pushed the Fermi level back.", "The size correction reaches 6.5 eV in the first supercell, so the energy at a charge of +6, +5, +4 and +3 is less sure. The charge −1 is stable by only 0.10 eV, which is within this method's error, so it may not be stable at all. Its structure at a charge of +6 isn't described here, and may differ by bonds that are broken or made. HSE06 often makes so wide a gap too narrow, by a few tenths of an eV or, in the widest, by over 2 eV, so levels may lie further from one edge or both than is given, and one just inside the true gap may be missed. The edges' error also passes into the formation energies of charged states, and of those with a shallow or localised carrier.", "The chemical potentials rest on energies at 0 K in r²SCAN, by our DFT code, of the elements, the host and any competing phases, each relaxed within its symmetry and searched for lower magnetic states in small cells. Those phases were picked from lists of known and predicted crystals by earlier calculations and learned potentials' estimates, so one may have been missed. Unmeasured cells that seem to be only the host with a little of the guest weren't counted.", "The potentials depend on a compound of which our lists have no measured structure. If it isn't really so stable, the defect would usually cost less."], "on HSE06": ["Our DFT code then relaxed the perfect cell and ten of the defect's structures in HSE06, on the same lattice. The perfect cell's atoms moved by up to 0.01 Å, which gained 0.02 eV, and the defect's structures were given the same moves beforehand. The valence-band top and the gap of 6.28 eV are HSE06's by our DFT code for the crystal's own cell, whose atoms were relaxed likewise, but on a k-mesh and with its symmetry kept. That widened the gap by 0.03 eV.", "At each structure's end our DFT code searched for a lower electronic state, with the net spin free. The atoms were held in that search, so it can miss a state that is lower only once they have moved. For the states that count it found none more than 0.03 eV lower.", "At a charge of −2 the defect was also relaxed from the structure and spin that it has in DD-RSH-CAM, which gave the state that counts, whose gain on relaxing is from there.", "With r²SCAN, VASP also relaxed the states that are stable or nearly so in a larger supercell, of 160 atoms whose images lie 12.0 Å apart, and corrected them likewise. That changed their energies by −0.17 eV at +6, +0.05 eV at +5, −0.04 eV at +4, −0.21 eV at +3, −0.06 eV at +2, −0.08 eV at +1, −0.11 eV at 0, −0.17 eV at −1 and −0.23 eV at −2. HSE06 wasn't run in that cell, and its energies at those charges are given the same changes. Any other charge takes the change of the nearest one that was repeated.", "As the Fermi level rises through the gap, the defect's charge goes from +6 to +4, then +2, then 0, then −2. (+6/+4) lies 2.30 eV above the valence-band top and 3.98 eV below the conduction-band bottom. It takes more than one electron at once (negative U), and there the charge +5 lies 0.85 eV higher. (+4/+2) lies 3.80 eV above the valence-band top and 2.48 eV below the conduction-band bottom. It takes more than one electron at once (negative U), and there the charge +3 lies 0.16 eV higher. (+2/0) lies 4.50 eV above the valence-band top and 1.79 eV below the conduction-band bottom. It takes more than one electron at once (negative U), and there the charge +1 lies 0.17 eV higher. (0/−2) lies 5.24 eV above the valence-band top and 1.04 eV below the conduction-band bottom. It takes more than one electron at once, but there the charge −1 lies 0.03 eV higher, so near that a negative U isn't shown.", "Counting from the valence-band top, the study from r²SCAN's energies, in HSE06's gap of 6.25 eV on r²SCAN's structure, has (+6/+4) at 2.17 eV; (+4/+2) at 3.81 eV; (+2/0) at 4.47 eV; (0/−1) at 5.22 eV; (−1/−2) at 5.43 eV.", "At a charge of −2, it has 3 Al at 2.19 to 2.60 Å and 2 Y at 2.64 to 2.84 Å, where O had 2 Al at 1.77 to 1.93 Å and 2 Y at 2.30 to 2.44 Å, and lies 0.7 Å off the site. At a charge of +2, it has 2 O at 1.70 to 1.75 Å, where O had 2 Al at 1.77 to 1.93 Å and 2 Y at 2.30 to 2.44 Å (of which 2 Y are now 2.80 to 3.62 Å away and 2 Al are now 2.28 to 2.59 Å away), and lies 1.3 Å off the site, and one Al atom has moved 1.3 Å off its site.", "The defect's own relaxation in HSE06 gained 0.02 eV at +6, 0.03 eV at +5, 0.03 eV at +4, 0.04 eV at +3, 0.03 eV at +2, 0.02 eV at +1, 0.02 eV at 0, 0.02 eV at −1 and 0.04 eV at −2.", "The following capture's numbers are only for information, and aren't settled, since one of its two states isn't counted as stable. At a charge of +2 the defect can capture a hole from the valence-band top, which frees 3.63 eV. Of that relaxation, 0.52 eV is the correction for the cell's size, mostly for the ions' polarisation beyond it. The motion and its forces are only those within the cell. An atom moves by 1.5 Å or more, even to the nearest copy of the final structure. Any error in HSE06's gap passes into these energies. So this capture's relaxation probably includes a step from one well to another, which one pair of parabolas doesn't describe, and no phonon energy, Huang–Rhys factor, barrier or width is given. This capture is at the level (+3/+2), 3.63 eV above the valence-band top and 2.65 eV below the conduction-band bottom. That isn't among the levels above, since the state at a charge of +3 misses being stable by 0.16 eV where it comes nearest.", "At a charge of +6 the correction for the cell's size is 5.7 eV. It takes the charge as a point, and hasn't been tested here at so high a charge, so what rests on that state is less sure than usual.", "HSE06 often makes so wide a gap too narrow, by a few tenths of an eV or, in the widest, by over 2 eV, so levels may lie further from one edge or both than is given, and one just inside the true gap may be missed.", "At a charge of +6 it has moved so far that it is really an interstitial beside a vacancy."], "on DD-RSH-CAM": ["Our DFT code then relaxed the perfect cell and ten of the defect's structures in DD-RSH-CAM, on the same lattice. The perfect cell's atoms moved by up to 0.02 Å, which gained 0.08 eV, and the defect's structures were given the same moves beforehand. The valence-band top and the gap of 8.08 eV are DD-RSH-CAM's by our DFT code for the crystal's own cell, whose atoms were relaxed likewise, but on a k-mesh and with its symmetry kept. That widened the gap by 0.01 eV. DD-RSH-CAM's share of exact exchange falls from 100% at short range to 29% at long range, which is the inverse of the crystal's electronic permittivity, and is half way between at 0.3 Å.", "At each structure's end our DFT code searched for a lower electronic state, with the net spin free. The atoms were held in that search, so it can miss a state that is lower only once they have moved. For the states that count it found none more than 0.03 eV lower.", "At a charge of −2 the defect was also relaxed from the structure and spin that it has in HSE06, which gave no clearly lower state that it holds tightly.", "With r²SCAN, VASP also relaxed the states that are stable or nearly so in a larger supercell, of 160 atoms whose images lie 12.0 Å apart, and corrected them likewise. That changed their energies by −0.17 eV at +6, +0.05 eV at +5, −0.04 eV at +4, −0.21 eV at +3, −0.06 eV at +2, −0.08 eV at +1, −0.11 eV at 0, −0.17 eV at −1 and −0.23 eV at −2. DD-RSH-CAM wasn't run in that cell, and its energies at those charges are given the same changes. Any other charge takes the change of the nearest one that was repeated.", "As the Fermi level rises through the gap, the defect's charge goes from +6 to +4, then +2, then 0, then −2. (+6/+4) lies 3.48 eV above the valence-band top and 4.59 eV below the conduction-band bottom. It takes more than one electron at once (negative U), and there the charge +5 lies 0.76 eV higher. (+4/+2) lies 5.13 eV above the valence-band top and 2.95 eV below the conduction-band bottom. It takes more than one electron at once (negative U), and there the charge +3 lies 0.29 eV higher. (+2/0) lies 5.84 eV above the valence-band top and 2.24 eV below the conduction-band bottom. It takes more than one electron at once (negative U), and there the charge +1 lies 0.26 eV higher. (0/−2) lies 6.38 eV above the valence-band top and 1.70 eV below the conduction-band bottom. It takes more than one electron at once, but there the charge −1 lies 0.05 eV higher, so near that a negative U isn't shown.", "Counting from the valence-band top, the study from r²SCAN's energies, in HSE06's gap of 6.3 eV, has (+6/+4) at 2.17 eV; (+4/+2) at 3.81 eV; (+2/0) at 4.47 eV; (0/−1) at 5.22 eV; (−1/−2) at 5.43 eV. That puts (+6/+4) 4.08 eV, (+4/+2) 2.45 eV, (+2/0) 1.79 eV, (0/−1) 1.03 eV and (−1/−2) 0.83 eV below HSE06's conduction-band bottom.", "At a charge of −2, it has 3 Al at 2.20 to 2.63 Å and 2 Y at 2.64 to 2.86 Å, where O had 2 Al at 1.76 to 1.92 Å and 2 Y at 2.30 to 2.46 Å, and lies 0.7 Å off the site. At a charge of 0, it has 1 O at 1.84 Å, 1 Al at 2.23 Å and 1 Y at 2.60 Å, where O had 2 Al at 1.76 to 1.92 Å and 2 Y at 2.30 to 2.46 Å (of which 1 Y is now 2.83 Å away and 1 Al is now 2.36 Å away), and lies 0.7 Å off the site.", "The defect's own relaxation in DD-RSH-CAM gained 0.13 eV at +6, 0.14 eV at +5, 0.12 eV at +4, 0.15 eV at +3, 0.08 eV at +2, 0.08 eV at +1, 0.07 eV at 0, 0.07 eV at −1 and 0.19 eV at −2.", "The following capture's numbers are only for information, and aren't settled, since one of its two states isn't counted as stable. At a charge of +2 the defect can capture a hole from the valence-band top, which frees 4.83 eV. Of that relaxation, 0.60 eV is the correction for the cell's size, mostly for the ions' polarisation beyond it. The motion and its forces are only those within the cell. An atom moves by 1.5 Å or more, even to the nearest copy of the final structure. Any error in DD-RSH-CAM's gap passes into these energies. So this capture's relaxation probably includes a step from one well to another, which one pair of parabolas doesn't describe, and no phonon energy, Huang–Rhys factor, barrier or width is given. This capture is at the level (+3/+2), 4.83 eV above the valence-band top and 3.24 eV below the conduction-band bottom. That isn't among the levels above, since the state at a charge of +3 misses being stable by 0.29 eV where it comes nearest. In that state, with one unpaired electron and 46% of the atoms' spin on one Si, it has 2 O at 1.71 Å, where O had 2 Al at 1.76 to 1.92 Å and 2 Y at 2.30 to 2.46 Å (of which 2 Y are now 2.79 to 3.23 Å away and 2 Al are now 2.59 to 3.01 Å away), and lies 1.2 Å off the site, and one Al atom has moved 1.2 Å away from the defect's site.", "At a charge of +6 the correction for the cell's size is 5.8 eV. It takes the charge as a point, and hasn't been tested here at so high a charge, so what rests on that state is less sure than usual.", "In our tests on oxides of Zn, Cd or main-group metals, DD-RSH-CAM's gap was usually wider than the measured one, in nine of them by 0.7 eV on average. So this gap may be too wide, and levels may lie nearer one edge or both than is given.", "At a charge of +6 it has moved so far that it is really an interstitial beside a vacancy."]}, "run_times": ["HSE06 single point, with a search for lower states, in our DFT code, 2 runs (80 atoms): 205 to 349 s each on 8 vCPUs (AMD EPYC).", "HSE06 relaxation, with a search for lower states, in our DFT code, 11 runs (80 atoms): 130 to 1,120 s each on 8 vCPUs (AMD EPYC, Intel Xeon).", "HSE06 band edges of the host in our DFT code (80 atoms): 66 s on 16 vCPUs (AMD EPYC).", "HSE06 relaxation of the host's own cell in our DFT code (80 atoms): 94 s on 8 vCPUs (AMD EPYC).", "HSE06 band edges of the host in our DFT code (80 atoms): 434 s on 8 vCPUs (Intel Xeon).", "DD-RSH-CAM single point, with a search for lower states, in our DFT code, 2 runs (80 atoms): 325 to 779 s each on 8 vCPUs (AMD EPYC, Intel Xeon).", "DD-RSH-CAM relaxation, with a search for lower states, in our DFT code, 11 runs (80 atoms): 237 to 2,407 s each on 8 vCPUs (AMD EPYC, Intel Xeon).", "DD-RSH-CAM band edges of the host in our DFT code (80 atoms): 80 s on 16 vCPUs (AMD EPYC).", "DD-RSH-CAM relaxation of the host's own cell in our DFT code (80 atoms): 570 s on 8 vCPUs (Intel Xeon).", "DD-RSH-CAM band edges of the host in our DFT code (80 atoms): 540 s on 8 vCPUs (Intel Xeon).", "HSE06 single point of a reference in our DFT code, 2 runs (2 atoms): 10 to 11 s each on 8 vCPUs (AMD EPYC).", "r²SCAN single point, with a search for lower states, in our DFT code, 7 runs (80 atoms): 51 to 191 s each on 8 vCPUs (Intel Xeon).", "r²SCAN single point of a reference in our DFT code, 2 runs (2 atoms): 3 to 9 s each on 8 vCPUs (AMD EPYC).", "G₀W₀ of the host in our DFT code (80 atoms): 156 s on 16 vCPUs (Intel Xeon).", "G₀W₀ of a doped supercell in our DFT code, 5 runs (80 atoms): 45 to 104 s each on 16 vCPUs (AMD EPYC)."]}